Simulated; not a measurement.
{"formula": "Mg4RhGa", "space_group": "C2/c", "property": "optical response and colour of a metal", "method": {"name": "r²SCAN", "program": "dft", "known_error": "In our tests on 21 metals, its reflectance near 633 nm missed the measured one by 4 percentage points in the median, but by 19 to 28 in copper, TiN and AuAl₂, and in an earlier test by 38 in VN."}, "notes": ["The spectrum is that of independent particles, without local fields or spin–orbit coupling. The free electrons' damping isn't calculated, but taken as 0.1 eV. The transitions between bands are smeared by 0.1 eV, and their lifetimes, which would smooth peaks and dips, are left out.", "A reflectance is a flat surface's at normal incidence, and the colour is that of its mirror reflection in daylight. They and ε are means over polarisations. The film is free-standing and has that mean ε, and the sunlight is AM1.5G. The sphere is far smaller than the wavelength, and a value for a range is a mean over photon energy.", "The lowest plasmon is taken as the first energy at which ε₁ rises through zero with an ε₂ under 2, or under 5 if that zero is sharp. The strongest peak of energy loss can lie far higher. Over 8 eV ε₁ often grazes zero, so the plasmon can be many eV wide, and another zero could have counted. Its energy hasn't been tested against measurement."], "values": {"unscreened_plasma_energy_of_free_electrons_eV": 3.8, "least_unscreened_plasma_energy_over_polarisations_eV": 3.25, "polarisation_of_plasmon_and_onset": "in the direction in which the crystal conducts best", "lowest_plasmon_eV": 11.15, "interband_onset_eV": null, "reflectance_percent": {"450 nm": 66, "550 nm": 71, "633 nm": 72, "650 nm": 72}, "permittivity_at_633_nm": {"ε1": -16, "ε2": 18}, "interband_ε2": {"0.5 eV": 126, "0.75 eV": 87, "1 eV": 59, "1.25 eV": 39, "1.5 eV": 29, "2 eV": 18, "3 eV": 8.8, "5 eV": 3.0}, "plasmonic_quality_−ε1/ε2_at_633_nm": 0.85, "colour_CIELAB": {"L*": 87, "a*": 0, "b*": 4, "C*": 4}, "sunlight_absorbed_by_an_opaque_piece_percent": 27, "daylight_through_a_10_nm_film_percent": 24, "width_of_hyperbolic_range_eV": 0.0, "absorption_of_a_small_sphere_in_water_um2_per_um3": {"400 to 700 nm": 16, "700 to 1350 nm": 3.1}, "mean_interband_ε2_from_800_to_2500_nm": 63}, "structure": {"cell": {"a": 8.08, "b": 12.034, "c": 5.509, "beta": 115.85}, "sites": [["Mg", "8f", 0.1133, 0.1753, 0.0697], ["Mg", "8f", 0.2099, 0.4305, 0.3136], ["Rh", "4e", 0, 0.0052, 0.25], ["Ga", "4e", 0, 0.6304, 0.25]], "relaxed_in": "r²SCAN", "starting_structure": "a calculated one from the Alexandria database"}, "ground_state": {"method": "r²SCAN", "program": "dft", "energy_above_hull_meV_per_atom": 138, "magnetic_order": "none"}, "notes_on_the_results": {"notes": ["The free electrons' plasma energy is 3.80 eV (4.2 nearly perpendicular to the bc plane, 3.9 along b and 3.2 at 6° from c). The plasmon is given for light polarised in the direction in which the crystal conducts best. With the transitions between bands, the lowest plasmon lies at 11.15 eV, where that polarisation's ε₁ rises through zero and ε₂, with the free electrons' part, is 0.63.", "For light polarised in the direction in which the crystal conducts best, the ε₂ of the transitions between bands is already over 1 at 0.3 eV, the lowest energy that is looked at, so no onset is given. A clear window, in which it stays under 1 just above the plasmon, is looked for only where the plasmon lies under 5 eV.", "At 633 nm, depending on the polarisation, the reflectance runs from 67 to 75%, a contrast of 8 points.", "The absorption of a small sphere of it in water has no strong, clear peak between 0.5 and 5 eV, but rises to 181 μm² per μm³ by 5 eV. The sphere's plasmon needs ε₁ near −3.5 and a small ε₂.", "From 0.33 eV to 0.47 eV, ε₁ is negative for one polarisation and positive for another. But to count as hyperbolic it has to be larger in size than ε₂ in both, and no such range is 0.05 eV wide. Within that stretch it comes nearest at 0.40 eV, where ε is −77 + 175i nearly perpendicular to the bc plane and 10 + 141i at 4° from c."]}, "run_times": {"this_property": ["r²SCAN single point with independent-particle optics (12 atoms, 288 k-points, 152 bands, k·p interpolation between the k-points): 81 s on 16 vCPUs (Intel Xeon)."]}}